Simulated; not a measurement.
{"title": "First ligand exchange, on amorphous SiO₂ with 4.1 OH per nm²: SiPh(OMe)₃ binds at O–H and loses Ph as C₆H₆", "sort": "first ligand exchange", "process": "Steps of this sort occur in an inhibitor's adsorption for area-selective deposition. These molecules and this surface are one of many combinations that were calculated for comparison, and need not be a working process.", "equation": "O–H* + SiPh(OMe)₃ → O–Si(OMe)₃* + C₆H₆", "notation": "A star marks what is bound to the surface. Ph is phenyl and OMe is methoxo.", "surface": "amorphous SiO₂ with 4.1 OH per nm²", "molecules": ["SiPh(OMe)₃, trimethoxy(phenyl)silane", "C₆H₆, benzene"], "series": [{"series": "on several surfaces: SiPh(OMe)₃ binds at X–H and loses Ph as C₆H₆", "what_changes": "the surface", "here": "amorphous SiO₂ with 4.1 OH per nm²"}, {"series": "on amorphous SiO₂ with 4.1 OH per nm²: Si(OMe)₃L binds at O–H and loses L as HL", "what_changes": "the ligand L", "here": "Ph"}, {"series": "on amorphous SiO₂ with 4.1 OH per nm²: SiPh(OMe)₃ binds at O–H and loses L as HL", "what_changes": "which ligand L reacts", "here": "Ph"}], "method": {"slab": "The slab was cut from a glass that the learned potential PET-MAD-S 1.6 quenched from the melt, and that r²SCAN+rVV10 relaxed to zero stress. Its lower part is held, and the cut bonds there are capped with H or OH. That potential chose which silanols to condense, and annealed the top, and r²SCAN+rVV10 then chose among several forms. This is one patch of 1.5 nm² of one glass, whose sites differ from each other and from other patches'. It has strained small rings, and hollows about 5 Å deep. For this record DFT relaxed all but the 34 held atoms of the slab's 101 (Si₂₉H₁₂O₆₀), in a periodic cell of 12.05 by 12.04 Å at 91° (1.45 nm²) that is 27.5 Å high.", "dft": "Plane-wave PAW DFT in our DFT code, with a cutoff of 540 eV (around which the plane waves fade out), the Γ point alone, Gaussian smearing of 0.01 eV and a dipole correction. Each gas is one molecule in a box, at the same cutoff. Structures were converged on r²SCAN+rVV10's own forces, to 0.03 eV/Å unless a doubt says otherwise, by our optimiser, in which a learned potential only chooses the next point. Each energy is then a single point with a search for lower electronic states, magnetic ones included. The values in HSE06-D3(BJ), rev-vdW-DF2, RPBE and ωB97M-V are such single points on r²SCAN+rVV10's structures, and not those methods' own minima or saddles. RPBE has no dispersion term, so can put a state that dispersion binds, as it does a large adsorbed molecule, far too high.", "search": "Paths were searched with the potential PET-MAD (PET-MAD-S 1.6, learned from r²SCAN without spin), with D3(BJ) added. From 7 choices of reacting atoms it relaxed 224 poses with the bonds half made, tried to climb from 32 of them to saddles, and drove the bonds from 20 other starts, and found 48 paths, repeats included. The choices were of these sorts: at an OH bonded to one Si, with that group's own hydrogen; at an OH bonded to one Si, whose proton is passed on by an OH bonded to one Si. A second learned potential made 192 further searches for saddles and relaxed 200 poses of the adsorbed gas. 7 of the lowest paths were then tried in DFT. The record gives one that runs downhill from the gas if there is one, and otherwise the lowest, preferring those without side reactions. Each saddle has a negative curvature in DFT, and was followed down on both sides. A lower path, or another reaction altogether, may exist. Any barrier between the gas and the path's start wasn't searched for in DFT.", "zero_point_terms": "They are harmonic, from the vibrations of 12 atoms at and around the reacting bonds, with all the others held. Each is for r²SCAN+rVV10's own states, and needn't suit a method whose value is between others. None is given for a value whose free molecule isn't wholly among those atoms.", "warnings": "The optimiser's points go through the program's interface for dynamics, which can warn of a trajectory's energy whenever the search jumps to an unrelated structure. A real change of electronic state at a given structure shows against its single point, and is then listed as a doubt."}, "known_errors": ["This sort of step missed our check against measurements. Against 4 measured apparent activation energies, of silanes with silica's OH and of water with Al–CH₃, with zero-point terms added, r²SCAN+rVV10 was off by 0.27 eV on average (31% of their mean size), and too low in 2. On the same structures the error was 0.26 eV (30%) in HSE06-D3(BJ), 0.28 eV (33%) in rev-vdW-DF2, 0.48 eV (56%) in RPBE. Of 5 differences over 0.3 eV between those cases, r²SCAN+rVV10 had the right sign in 3, and was off by 0.45 eV (55%) on average. One reference was measured in supercritical CO₂, and one is our slope through two measured rates. No barrier of a metal precursor, or on a nitride, was checked. As a rough test of energies, one molecule's ligand exchanges in r²SCAN+rVV10 released this share of a whole cycle's measured heat, which includes the film's condensation: 72% for Al₂O₃.", "In 97 random steps of this kind, searched with one potential, a second search with twice the tries found a path more than 0.1 eV lower, or one with no barrier, in 16, where barriers averaged 0.9 eV. Three slower ones hadn't ended, and neither search can find a mechanism that wasn't among its routes.", "On our structures, mostly of non-metals, VASP's single points repeated 133 of r²SCAN+rVV10's barriers to 0.008 eV on average (1% of their mean size), and 159 reaction energies to 0.012 eV (1%). A finer k-mesh moved such values by under 0.01 eV on average (under 1%), and by 0.17 eV at most.", "Energies are electronic ones, extrapolated to no smearing, with no zero-point, thermal or entropy terms and no spin–orbit coupling. They hold for this slab and coverage, and the slab's size wasn't varied for this case."], "reacting_bonds": {"site_and_mechanism": "at an OH bonded to one Si, with that group's own hydrogen", "bonds_to_form": ["H101–C108", "Si102–O100"], "bonds_to_break": ["O100–H101", "Si102–C108"]}, "outcome": "One saddle was found on the path.", "values": [{"quantity": "barrier", "definition": "The energy of the saddle less that of the adsorbed complex. The path itself starts 0.31 eV above the latter, and no barrier between those two was calculated.", "eV": {"r²SCAN+rVV10": 1.7, "HSE06-D3(BJ)": 1.9, "rev-vdW-DF2": 1.64, "RPBE": 1.67, "ωB97M-V": 1.89}, "agreement": "The slab's 4 methods with dispersion span 0.26 eV, or 15% of r²SCAN+rVV10's value.", "zero_point_term_to_add_eV": {"r²SCAN+rVV10": -0.06}}, {"quantity": "saddle's energy from the gas", "definition": "The energy of the saddle less that of the reactants apart. It's negative where the saddle lies below the gas's level.", "eV": {"r²SCAN+rVV10": 0.24, "HSE06-D3(BJ)": 0.28, "rev-vdW-DF2": 0.27, "RPBE": 1.92, "ωB97M-V": 0.36}, "agreement": "The slab's 4 methods with dispersion agree on the sign, and span 0.12 eV, or 50% of r²SCAN+rVV10's value. RPBE, without dispersion, has the same sign as r²SCAN+rVV10."}, {"quantity": "reverse barrier", "definition": "The energy of the saddle less that of the path's end.", "eV": {"r²SCAN+rVV10": 2.49, "HSE06-D3(BJ)": 2.55, "rev-vdW-DF2": 2.27, "RPBE": 2.57, "ωB97M-V": 2.66}, "agreement": "The slab's 4 methods with dispersion span 0.39 eV, or 16% of r²SCAN+rVV10's value.", "zero_point_term_to_add_eV": {"r²SCAN+rVV10": -0.09}}, {"quantity": "largest rise", "definition": "Each method's own largest rise from one state to a later one, between the reactants and the products, among the states that it calculated. In r²SCAN+rVV10 it's from the adsorbed complex to the saddle.", "eV": {"r²SCAN+rVV10": 1.7, "HSE06-D3(BJ)": 1.9, "rev-vdW-DF2": 1.64, "RPBE": 1.92, "ωB97M-V": 1.89}, "agreement": "The slab's 4 methods with dispersion span 0.26 eV, or 15% of r²SCAN+rVV10's value.", "zero_point_term_to_add_eV": {"r²SCAN+rVV10": -0.06}}, {"quantity": "adsorption energy", "definition": "The energy of the adsorbed complex less that of the reactants apart. It's negative where the gas binds, before it reacts. Only places near the reacting sites were searched.", "eV": {"r²SCAN+rVV10": -1.46, "HSE06-D3(BJ)": -1.62, "rev-vdW-DF2": -1.37, "RPBE": 0.25, "ωB97M-V": -1.53}, "agreement": "The slab's 4 methods with dispersion agree on the sign, and span 0.25 eV, or 17% of r²SCAN+rVV10's value. RPBE, without dispersion, has the opposite sign to r²SCAN+rVV10."}, {"quantity": "reaction energy", "definition": "The energy of the products apart less that of the reactants apart. It's negative where the step releases energy. The surface after was relaxed from this path's end, and may not be in its lowest form.", "eV": {"r²SCAN+rVV10": -2.02, "HSE06-D3(BJ)": -2.02, "rev-vdW-DF2": -1.87, "RPBE": -1.32, "ωB97M-V": -2.02}, "agreement": "The slab's 4 methods with dispersion agree on the sign, and span 0.15 eV, or 7% of r²SCAN+rVV10's value. RPBE, without dispersion, has the same sign as r²SCAN+rVV10."}, {"quantity": "reaction energy to the lowest product found", "definition": "The same equation's energy, to the lowest product of a separate search over sites and conformers, which a learned potential proposed and DFT relaxed. No path to that product was calculated. This case's series take this value. Its route or site, before it relaxed: at an OH bonded to one Si, with that group's own hydrogen. In it O92 is bonded to Si71 and Si102; Si102 is bonded to O115, O120, O92 and O125. It's the lower of the two in r²SCAN+rVV10, but in RPBE the product of the plain reaction energy lies lower.", "eV": {"r²SCAN+rVV10": -2.08, "HSE06-D3(BJ)": -2.09, "rev-vdW-DF2": -1.94, "RPBE": -1.26, "ωB97M-V": -2.09}, "agreement": "The slab's 4 methods with dispersion agree on the sign, and span 0.15 eV, or 7% of r²SCAN+rVV10's value. RPBE, without dispersion, has the same sign as r²SCAN+rVV10."}, {"quantity": "reaction energy before anything leaves", "definition": "The energy of the path's end less that of the reactants apart.", "eV": {"r²SCAN+rVV10": -2.24, "HSE06-D3(BJ)": -2.28, "rev-vdW-DF2": -2.0, "RPBE": -0.65, "ωB97M-V": -2.3}, "agreement": "The slab's 4 methods with dispersion agree on the sign, and span 0.30 eV, or 13% of r²SCAN+rVV10's value. RPBE, without dispersion, has the same sign as r²SCAN+rVV10."}, {"quantity": "desorption energy of what leaves", "definition": "The energy of the products apart less that of the path's end. It includes the surface's relaxation afterwards, and no barrier to it was searched for.", "eV": {"r²SCAN+rVV10": 0.22, "HSE06-D3(BJ)": 0.26, "rev-vdW-DF2": 0.13, "RPBE": -0.67, "ωB97M-V": 0.29}, "agreement": "The slab's 4 methods with dispersion agree on the sign, and span 0.16 eV, or 73% of r²SCAN+rVV10's value. RPBE, without dispersion, has the opposite sign to r²SCAN+rVV10."}], "notes": ["No rate is given, since the barrier or the vibrations that were calculated don't support one."], "states": {"about": "All of these are r²SCAN+rVV10's, unless a key names another method. An atom's number is its place in the cell, and a bonded neighbour is any atom within about 1.3 times the sum of the covalent radii, which at a saddle can be a mere contact. Energies count from the surface before the step, with any arriving gas far away. An imaginary wavenumber is from DFT's curvature along a direction that the optimiser's model gave, so its size is a lower limit. Stiff vibrations are the harmonic ones above 1300 cm⁻¹, of the atoms around the reacting bonds alone. A slab's gap and edges are those of the whole thin slab at its k-points, surface states and underside included, so they aren't the material's own. Where a molecule has no bound empty level, its LUMO is a state of its box. The dipole is the whole cell's, and is positive where its positive end is on top.", "in_order": [{"state": "the surface before the step", "is": "a minimum", "lengths_Å": {"O100–H101": 0.96}, "stiff_vibrations_per_cm": [3867], "bonded_neighbours_Å": {"O100": "H101 0.96, Si79 1.63", "H101": "O100 0.96"}, "bader_charges_e": {"O100": -1.44, "H101": 0.62}, "gap_eV": {"r²SCAN+rVV10": 6.22, "HSE06-D3(BJ)": 7.34}, "band_edges_from_the_vacuum_eV": {"r²SCAN+rVV10": {"highest_filled": -8.15, "lowest_empty": -1.93}, "HSE06-D3(BJ)": {"highest_filled": -9.09, "lowest_empty": -1.75}}, "dipole_e_Å": -0.49}, {"state": "the arriving gas", "is": "a molecule of SiC₉H₁₄O₃", "lengths_Å": {"Si102–C108": 1.85}, "stiff_vibrations_per_cm": [1336, 1430, 1531, 3141, 3164], "bonded_neighbours_Å": {"Si102": "O120 1.63, O125 1.63, O115 1.64, C108 1.85", "C108": "C103 1.40, C107 1.40, Si102 1.85"}, "bader_charges_e": {"Si102": 3.23, "C108": -0.73}, "homo_lumo_gap_eV": {"r²SCAN+rVV10": 5.14, "HSE06-D3(BJ)": 5.9}}, {"state": "the adsorbed complex", "is": "a minimum off the path, the lowest that was found with the gas whole, which may lie at another site", "energy_eV": -1.46, "lengths_Å": {"Si102–C108": 1.83, "O115–H101": 1.67, "O120–H93": 1.71}, "stiff_vibrations_per_cm": [1339, 1433, 1532, 3136, 3163, 3290], "bonded_neighbours_Å": {"H93": "O92 0.98", "H101": "O100 0.99", "Si102": "O125 1.63, O115 1.64, O120 1.65, C108 1.83", "C108": "C103 1.40, C107 1.40, Si102 1.83", "O115": "C114 1.44, Si102 1.64", "O120": "C119 1.43, Si102 1.65"}, "bader_charges_e": {"H93": 0.66, "H101": 0.67, "Si102": 3.23, "C108": -0.79, "O115": -1.41, "O120": -1.41, "sum over the atoms from the gas": 0.09}, "gap_eV": {"r²SCAN+rVV10": 4.93, "HSE06-D3(BJ)": 5.57}, "dipole_e_Å": -0.19}, {"state": "the path's start", "is": "a minimum", "energy_eV": -1.14, "lengths_Å": {"H101–C108": 2.31, "Si102–O100": 3.46, "O100–H101": 0.97, "Si102–C108": 1.85}}, {"state": "the saddle", "is": "a saddle", "energy_eV": 0.24, "lengths_Å": {"H101–C108": 1.14, "Si102–O100": 2.4, "O100–H101": 1.7, "Si102–C108": 2.03}, "angles_deg": {"O100–H101–C108": 139, "Si102–C108–H101": 74, "H101–O100–Si102": 56, "C108–Si102–O100": 73}, "imaginary_wavenumber_per_cm": 136, "stiff_vibrations_per_cm": [1361, 1437, 1499, 2477, 3168, 3181], "bonded_neighbours_Å": {"O100": "Si79 1.58", "H101": "C108 1.14", "Si102": "O120 1.61, O115 1.64, O125 1.64, C108 2.03", "C108": "H101 1.14, C103 1.42, C107 1.42, Si102 2.03"}, "bader_charges_e": {"O100": -1.56, "H101": 0.25, "Si102": 3.22, "C108": -0.59}, "gap_eV": {"r²SCAN+rVV10": 3.59, "HSE06-D3(BJ)": 4.54}, "dipole_e_Å": -0.01}, {"state": "the path's end", "is": "a minimum", "energy_eV": -2.24, "lengths_Å": {"H101–C108": 1.08, "Si102–O100": 1.63, "O100–H101": 3.76, "Si102–C108": 4.14}, "stiff_vibrations_per_cm": [1387, 1516, 1520, 3153, 3179, 3183], "bonded_neighbours_Å": {"O100": "Si79 1.61, Si102 1.63", "H101": "C108 1.08", "Si102": "O115 1.60, O120 1.61, O100 1.63, O125 1.64", "C108": "H101 1.08, C107 1.39, C103 1.39"}, "bader_charges_e": {"O100": -1.68, "H101": 0.01, "Si102": 3.33, "C108": -0.01}, "gap_eV": {"r²SCAN+rVV10": 4.48, "HSE06-D3(BJ)": 5.13}, "dipole_e_Å": -0.18}, {"state": "the surface after the step", "is": "a minimum", "lengths_Å": {"Si102–O100": 1.61}, "bonded_neighbours_Å": {"O100": "Si79 1.61, Si102 1.61", "Si102": "O100 1.61, O120 1.61, O115 1.62, O125 1.63"}, "bader_charges_e": {"O100": -1.69, "Si102": 3.34}, "gap_eV": {"r²SCAN+rVV10": 6.12, "HSE06-D3(BJ)": 7.21}, "band_edges_from_the_vacuum_eV": {"r²SCAN+rVV10": {"highest_filled": -7.53, "lowest_empty": -1.41}, "HSE06-D3(BJ)": {"highest_filled": -8.4, "lowest_empty": -1.19}}, "dipole_e_Å": -0.09}, {"state": "the leaving gas", "is": "a molecule of C₆H₆", "lengths_Å": {"H101–C108": 1.08}, "stiff_vibrations_per_cm": [1391, 1520, 1523, 3155, 3170, 3183], "bonded_neighbours_Å": {"H101": "C108 1.08", "C108": "H101 1.08, C107 1.39, C103 1.39"}, "bader_charges_e": {"H101": 0.01, "C108": -0.01}, "homo_lumo_gap_eV": {"r²SCAN+rVV10": 5.53, "HSE06-D3(BJ)": 6.27}}]}, "structures": {"about": "Positions in Å of the reacting groups and the atoms that hold them, with the vacuum along +z. The slab is periodic in its plane, so two bonded atoms may be printed a cell apart. The minima and saddles are r²SCAN+rVV10's.", "the path's start": "Si79 11.20 6.59 14.79; O100 11.12 5.26 15.73; H101 11.91 4.70 15.85; Si102 12.45 3.34 18.29; C103 14.28 4.96 16.82; C104 15.33 5.16 15.94; C105 15.81 4.11 15.17; C106 15.23 2.85 15.27; C107 14.16 2.65 16.14; C108 13.67 3.69 16.94; H109 13.93 5.78 17.44; H110 15.80 6.14 15.86; H111 16.65 4.27 14.50; H112 15.61 2.03 14.68; H113 13.73 1.66 16.21; C114 14.20 2.30 20.04; O115 13.00 2.18 19.28; H116 15.06 2.44 19.38; H117 14.13 3.14 20.74; H118 14.33 1.38 20.60; C119 11.26 5.74 18.92; O120 12.14 4.66 19.19; H121 11.74 6.48 18.28; H122 11.00 6.20 19.87; H123 10.35 5.40 18.42; C124 9.99 2.28 18.44; O125 11.07 2.74 17.60; H126 10.24 1.30 18.85; H127 9.82 2.98 19.26; H128 9.10 2.21 17.82", "the saddle": "Si79 11.18 6.57 14.85; O100 11.14 5.29 15.78; H101 12.40 4.17 15.53; Si102 12.12 3.97 17.53; C103 14.26 5.04 16.07; C104 15.62 4.91 15.91; C105 16.16 3.66 15.61; C106 15.35 2.53 15.50; C107 13.98 2.64 15.66; C108 13.41 3.90 15.96; H109 13.81 6.00 16.27; H110 16.27 5.77 15.98; H111 17.23 3.56 15.48; H112 15.80 1.57 15.26; H113 13.34 1.78 15.56; C114 14.17 3.23 19.12; O115 12.92 2.93 18.51; H116 14.96 3.31 18.36; H117 14.12 4.15 19.69; H118 14.42 2.40 19.78; C119 11.20 6.45 18.38; O120 12.06 5.32 18.40; H121 11.63 7.24 17.76; H122 11.13 6.81 19.41; H123 10.21 6.20 18.01; C124 10.03 2.52 18.31; O125 10.76 3.11 17.21; H126 10.57 1.66 18.70; H127 9.88 3.25 19.10; H128 9.06 2.22 17.91", "the path's end": "Si79 11.23 6.59 14.85; O100 11.33 5.30 15.81; H101 13.29 2.23 14.84; Si102 11.35 4.66 17.31; C103 15.10 3.22 15.43; C104 16.20 3.19 16.28; C105 16.36 2.15 17.18; C106 15.42 1.13 17.23; C107 14.32 1.16 16.39; C108 14.16 2.21 15.49; H109 14.99 4.03 14.72; H110 16.94 3.99 16.23; H111 17.24 2.12 17.82; H112 15.55 0.30 17.92; H113 13.57 0.37 16.43; C114 13.87 5.04 18.14; O115 12.80 4.17 17.79; H116 14.23 5.58 17.27; H117 13.56 5.75 18.91; H118 14.69 4.42 18.52; C119 9.68 6.58 18.30; O120 10.78 5.69 18.41; H121 9.90 7.38 17.58; H122 9.51 7.03 19.27; H123 8.77 6.07 17.98; C124 9.86 2.65 18.25; O125 10.41 3.33 17.11; H126 10.67 2.25 18.87; H127 9.24 3.32 18.83; H128 9.24 1.83 17.87"}, "run_times": ["search for the step's paths with the learned potential PET-MAD and D3(BJ) (128 atoms): 6,712 s on 16 vCPUs (AMD EPYC).", "first guesses at the step's saddles with the learned potential PET-MAD and D3(BJ) (128 atoms): 835 s on 16 vCPUs (AMD EPYC).", "searches for saddles and their ends with a learned potential, and not DFT, 3 runs (128 atoms): 53 to 204 s each on one shared H100.", "turning groups about their bonds, with no energies: 2 s on 4 vCPUs (AMD EPYC).", "relaxations with a learned potential, and not DFT, 2 runs (116 to 128 atoms): 65 to 89 s each on one shared H100.", "checks of the proposed structures with the learned potential PET-MAD and D3(BJ), 2 runs (128 atoms): 60 to 306 s each on 8 vCPUs (AMD EPYC, Intel Xeon).", "r²SCAN+rVV10 relaxation in our DFT code, with the learned potential PET-MAD choosing the steps, 10 runs (101 to 128 atoms): 30 to 129 s each on 16 vCPUs (AMD EPYC, Intel Xeon).", "r²SCAN+rVV10 single point in our DFT code, with a search for lower electronic states, 13 runs (101 to 128 atoms): 40 to 146 s each on 16 vCPUs (AMD EPYC, Intel Xeon).", "r²SCAN+rVV10 relaxation of a molecule in our DFT code, with the learned potential PET-MAD choosing the steps (27 atoms): 42 s on 16 vCPUs (AMD EPYC).", "r²SCAN+rVV10 single point of a molecule in our DFT code, with a search for lower electronic states (27 atoms): 62 s on 16 vCPUs (AMD EPYC).", "r²SCAN+rVV10 search for saddles and their ends in our DFT code, with the learned potential PET-MAD choosing the steps (128 atoms): 939 s on 16 vCPUs (AMD EPYC).", "search for the lowest product with the learned potential PET-MAD and D3(BJ) (128 atoms): 611 s on 16 vCPUs (AMD EPYC).", "r²SCAN+rVV10 relaxation of a molecule in our DFT code, with the learned potential PET-MAD choosing the steps, 2 runs (12 atoms): 36 to 43 s each on 8 vCPUs (AMD EPYC).", "r²SCAN+rVV10 single point of a molecule in our DFT code, with a search for lower electronic states, 2 runs (12 atoms): 65 to 69 s each on 8 vCPUs (AMD EPYC).", "rev-vdW-DF2 single point in our DFT code, with a search for lower electronic states, 2 runs (101 to 116 atoms): 30 to 50 s each on 16 vCPUs (AMD EPYC).", "RPBE single point in our DFT code, with a search for lower electronic states, 2 runs (101 to 116 atoms): 18 to 24 s each on 16 vCPUs (AMD EPYC).", "HSE06-D3(BJ) single point in our DFT code, with a search for lower electronic states, 2 runs (101 to 116 atoms): 14 to 15 s each on one H200.", "ωB97M-V single point in our DFT code, with a search for lower electronic states, 2 runs (101 to 116 atoms): 23 to 30 s each on one H200.", "rev-vdW-DF2 single point of a molecule in our DFT code, with a search for lower electronic states (27 atoms): 36 s on 16 vCPUs (AMD EPYC).", "RPBE single point of a molecule in our DFT code, with a search for lower electronic states (27 atoms): 26 s on 16 vCPUs (Intel Xeon).", "HSE06-D3(BJ) single point of a molecule in our DFT code, with a search for lower electronic states (27 atoms): 10 s on one H200.", "ωB97M-V single point of a molecule in our DFT code, with a search for lower electronic states (27 atoms): 22 s on one H200.", "rev-vdW-DF2 single point of a molecule in our DFT code, with a search for lower electronic states (12 atoms): 24 s on 8 vCPUs (Intel Xeon).", "RPBE single point of a molecule in our DFT code, with a search for lower electronic states (12 atoms): 15 s on 8 vCPUs (AMD EPYC).", "HSE06-D3(BJ) single point of a molecule in our DFT code, with a search for lower electronic states (12 atoms): 33 s on 8 vCPUs (Intel Xeon).", "ωB97M-V single point of a molecule in our DFT code, with a search for lower electronic states (12 atoms): 99 s on 8 vCPUs (AMD EPYC).", "rev-vdW-DF2 single points on 4 structures in our DFT code, with a search for lower electronic states (128 atoms): 134 s on 16 vCPUs (AMD EPYC).", "RPBE single points on 4 structures in our DFT code, with a search for lower electronic states (128 atoms): 96 s on 16 vCPUs (AMD EPYC).", "HSE06-D3(BJ) single points on 4 structures in our DFT code, with a search for lower electronic states (128 atoms): 46 s on one H200.", "ωB97M-V single points on 4 structures in our DFT code, with a search for lower electronic states (128 atoms): 95 s on one H200.", "r²SCAN+rVV10 force constants by finite differences in our DFT code, 6 runs (27 to 128 atoms): 128 to 614 s each on 16 vCPUs (AMD EPYC).", "r²SCAN+rVV10 force constants by finite differences in our DFT code (12 atoms): 166 s on 8 vCPUs (Intel Xeon)."]}